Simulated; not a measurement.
{"material": "amorphous Sc₂O₃ on SiGe₃", "family": "amorphous insulators on silicon, germanium and other cubic channels", "design": {"channel": "SiGe3", "host": "Sc", "guest": null, "share": 0.5, "nitrogen": 0}, "what": "one periodic stack of amorphous Sc₂O₃ and SiGe₃(001), with two interfaces", "formula": "Sc50Ge64O91Si24", "method": "A stack is periodic, with two abrupt interfaces on SiGe₃(001), and has no native oxide, interlayer, hydrogen or fixed charge. The insulator has just enough extra anions to take the electrons of the faces' cut bonds. The channel is an unstrained, ordered cell of eight atoms, and not a random alloy. The insulator was melted and quenched between the faces by the learned potential PET-MAD, with every mass set to 25 u, under restraints that keep the channel whole, its back bonds free of anions, the anions apart and the film unpolarised. Then r²SCAN relaxed it for up to about eight steps at one k-point, with the channel's inner planes held, and lined up the two sides by the potentials at their atoms. The insulator's edges are medians over 6 cells of the glass alone, which PET-MAD quenched and r²SCAN relaxed. They are from PBE0 with 1/ε∞ of exact exchange, in one snapshot of PET-MAD's zero-point and 300 K vibrations. The channel's edges are HSE06's at r²SCAN's lattice, with the valence edge raised as spin–orbit coupling raises r²SCAN's. The code is our DFT code, but for the channel's lattice and spin–orbit shift and the glass's ε∞, which are VASP's.", "check_against_measurements": {"summary": "This method failed its check, against internal photoemission from one group on 12 channels and photoemission from seven groups on silicon. Between channels, a change in the insulator's conduction edge over the channel's valence edge was 0.68 eV off (root mean square), where 0.5 was allowed and predicting no change gives 0.70. A change of insulator was 0.69 eV off for electrons, against 0.64, and 0.87 for holes, against 0.92. Without silica, both were about twice as far off as predicting no change. Against internal photoemission, the conduction edges of insulators other than silica lay 0.5 eV too low on silicon, on average, and 0.5 eV too high on germanium. Barriers for holes were 0.7 eV too high on average, and Al₂O₃'s and HfO₂'s on silicon 0.9 to 2.3 eV too high. Nine of the alloy channels weren't compared, SiGe among them. The channel's gap, which the barrier for electrons subtracts, is unchecked, as are the density, the permittivity and the bonds.", "properties": {}}, "caveats": ["The potential feels no long-range field, and it sets where the ions near the interface end up, and so the interface's dipole. Melting eight pairs again in r²SCAN moved their mean barriers by up to 0.7 eV, and the standard errors leave that out.", "A stack has a gap if r²SCAN gives it over 0.3 eV at its one k-point. The others are averaged in, and the mean is unsound if they are the majority.", "By our own rule, a cell is partly crystallised if its cations' strongest Bragg peak is over half a perfect crystal's. Glassy ones have 0.15 to 0.4 of it, and some lie between.", "The hybrid's gaps of these glasses can miss those of real films by about 2 eV either way. Silica's is 9.9 eV against a measured 8.9 (Afanas'ev and Stesmans, 2000)."], "this_stack": {"electron_barrier_ev": 2.264, "hole_barrier_ev": 2.695, "r2scan_gap_at_one_k_point_ev": 1.165}, "mean_of_all_stacks": {"electron_barrier_ev": 2.177, "hole_barrier_ev": 2.783, "percent_with_a_gap": 90.0}, "partly_crystallised": false, "strongest_bragg_peak_of_the_cations": 0.393, "mean_atom_of_the_channel_faces": {"bonds_to_insulator_anions": 2.0, "bonds_to_insulator_cations": 0.0, "bonds_along_the_face": 0.0, "share_with_under_four_bonds": 0.0}, "largest_force_left_ev_angstrom": 0.038, "quench_ps": 13.8, "structure_from_learned_potential": {"lattice_angstrom": [[11.229, 0.0, 0.0], [0.0, 11.229, 0.0], [0.0, 0.0, 31.965]], "sites_fractional": [["Ge", 0.9867, 0.9839, 0.4433], ["Ge", 0.2623, 0.2768, 0.4344], ["Ge", 0.0274, 0.5152, 0.4347], ["Ge", 0.2273, 0.7433, 0.4359], ["Ge", 0.5321, 0.0249, 0.4433], ["Ge", 0.7301, 0.2479, 0.4383], ["Ge", 0.4706, 0.4966, 0.4463], ["Ge", 0.7781, 0.7721, 0.436], ["Ge", 0.3802, 0.1224, 0.398], ["Ge", 0.3758, 0.632, 0.3957], ["Ge", 0.8741, 0.1279, 0.3982], ["Ge", 0.8769, 0.6241, 0.3936], ["Si", 0.1321, 0.3827, 0.3883], ["Si", 0.1198, 0.8833, 0.394], ["Si", 0.6142, 0.3852, 0.3979], ["Si", 0.6341, 0.8859, 0.3961], ["Si", 0.2509, 0.0021, 0.3532], ["Si", 0.2562, 0.5072, 0.3498], ["Si", 0.754, 0.004, 0.3521], ["Si", 0.7455, 0.4988, 0.3535], ["Ge", 0.0008, 0.2503, 0.3522], ["Ge", 0.0026, 0.7521, 0.3507], ["Ge", 0.4998, 0.2536, 0.3529], ["Ge", 0.5068, 0.7572, 0.3535], ["Ge", 0.1264, 0.1236, 0.3074], ["Ge", 0.3736, 0.3764, 0.3074], ["Ge", 0.1264, 0.6236, 0.3074], ["Ge", 0.3736, 0.8764, 0.3074], ["Ge", 0.6264, 0.1236, 0.3074], ["Ge", 0.8736, 0.3764, 0.3074], ["Ge", 0.6264, 0.6236, 0.3074], ["Ge", 0.8736, 0.8764, 0.3074], ["Ge", 0.0014, 0.9986, 0.2625], ["Ge", 0.2486, 0.2514, 0.2625], ["Ge", 0.0014, 0.4986, 0.2625], ["Ge", 0.2486, 0.7514, 0.2625], ["Ge", 0.5014, 0.9986, 0.2625], ["Ge", 0.7486, 0.2514, 0.2625], ["Ge", 0.5014, 0.4986, 0.2625], ["Ge", 0.7486, 0.7514, 0.2625], ["Ge", 0.3736, 0.1236, 0.2186], ["Ge", 0.3736, 0.6236, 0.2186], ["Ge", 0.8736, 0.1236, 0.2186], ["Ge", 0.8736, 0.6236, 0.2186], ["Si", 0.1264, 0.3764, 0.2186], ["Si", 0.1264, 0.8764, 0.2186], ["Si", 0.6264, 0.3764, 0.2186], ["Si", 0.6264, 0.8764, 0.2186], ["Si", 0.2486, 0.9986, 0.1756], ["Si", 0.2486, 0.4986, 0.1756], ["Si", 0.7486, 0.9986, 0.1756], ["Si", 0.7486, 0.4986, 0.1756], ["Ge", 0.0014, 0.2514, 0.1756], ["Ge", 0.0014, 0.7514, 0.1756], ["Ge", 0.5014, 0.2514, 0.1756], ["Ge", 0.5014, 0.7514, 0.1756], ["Ge", 0.1264, 0.1236, 0.1317], ["Ge", 0.3736, 0.3764, 0.1317], ["Ge", 0.1264, 0.6236, 0.1317], ["Ge", 0.3736, 0.8764, 0.1317], ["Ge", 0.6264, 0.1236, 0.1317], ["Ge", 0.8736, 0.3764, 0.1317], ["Ge", 0.6264, 0.6236, 0.1317], ["Ge", 0.8736, 0.8764, 0.1317], ["Ge", 0.0077, 0.9942, 0.0872], ["Ge", 0.2501, 0.2488, 0.0852], ["Ge", 0.0053, 0.4953, 0.0858], ["Ge", 0.2533, 0.7495, 0.0837], ["Ge", 0.5025, 0.996, 0.0837], ["Ge", 0.7504, 0.2484, 0.085], ["Ge", 0.5047, 0.4956, 0.086], ["Ge", 0.7476, 0.7507, 0.0869], ["Ge", 0.3716, 0.1184, 0.0395], ["Ge", 0.3824, 0.6197, 0.0402], ["Ge", 0.874, 0.1098, 0.044], ["Ge", 0.8662, 0.6129, 0.0456], ["Si", 0.1306, 0.3764, 0.04], ["Si", 0.1303, 0.8775, 0.0398], ["Si", 0.6318, 0.3766, 0.0406], ["Si", 0.6301, 0.8707, 0.0395], ["Si", 0.2292, 0.0186, 0.994], ["Si", 0.2758, 0.4796, 0.9977], ["Si", 0.7766, 0.9686, 0.9983], ["Si", 0.7445, 0.506, 0.9958], ["Ge", 0.009, 0.2305, 0.0006], ["Ge", 0.9758, 0.7579, 0.005], ["Ge", 0.4895, 0.2635, 0.9984], ["Ge", 0.5358, 0.7179, 0.9944], ["O", 0.4653, 0.8402, 0.8454], ["Sc", 0.8165, 0.491, 0.6934], ["O", 0.2668, 0.7395, 0.6671], ["Sc", 0.3755, 0.6979, 0.5264], ["O", 0.9411, 0.2438, 0.5531], ["O", 0.3074, 0.8288, 0.5665], ["Sc", 0.2598, 0.5671, 0.6789], ["Sc", 0.8399, 0.5684, 0.6027], ["O", 0.4145, 0.2326, 0.7075], ["O", 0.6608, 0.6165, 0.9783], ["O", 0.7476, 0.1987, 0.7964], ["O", 0.9608, 0.8973, 0.6633], ["O", 0.4948, 0.9665, 0.5961], ["O", 0.1752, 0.2497, 0.4789], ["O", 0.1275, 0.1227, 0.9855], ["O", 0.3109, 0.0381, 0.8628], ["Sc", 0.492, 0.3857, 0.7224], ["O", 0.978, 0.6814, 0.6283], ["Sc", 0.1522, 0.8943, 0.5312], ["Sc", 0.9007, 0.3868, 0.9061], ["O", 0.0569, 0.2093, 0.6306], ["Sc", 0.4295, 0.1366, 0.8976], ["Sc", 0.0767, 0.3773, 0.6069], ["O", 0.9965, 0.5032, 0.5692], ["Sc", 0.7918, 0.7432, 0.7626], ["O", 0.4359, 0.9161, 0.6918], ["O", 0.6877, 0.8579, 0.8023], ["O", 0.8213, 0.4341, 0.962], ["O", 0.2488, 0.5801, 0.5406], ["O", 0.5389, 0.7504, 0.5476], ["O", 0.1754, 0.3245, 0.5563], ["O", 0.5139, 0.0097, 0.7794], ["O", 0.7708, 0.9593, 0.6121], ["O", 0.829, 0.9286, 0.7367], ["O", 0.4767, 0.7657, 0.9474], ["Sc", 0.9197, 0.8407, 0.5995], ["O", 0.5366, 0.7592, 0.6372], ["Sc", 0.0847, 0.0343, 0.65], ["Sc", 0.9814, 0.2645, 0.6867], ["Sc", 0.1336, 0.1622, 0.9154], ["O", 0.043, 0.4888, 0.8892], ["Sc", 0.9963, 0.9803, 0.7491], ["O", 0.1405, 0.6176, 0.4523], ["Sc", 0.885, 0.3953, 0.5244], ["O", 0.503, 0.5282, 0.8933], ["Sc", 0.1444, 0.7318, 0.7837], ["O", 0.7144, 0.5674, 0.6502], ["O", 0.9832, 0.7287, 0.8781], ["Sc", 0.2726, 0.885, 0.7127], ["Sc", 0.4724, 0.0654, 0.7199], ["O", 0.8599, 0.8556, 0.9802], ["O", 0.6388, 0.4029, 0.8279], ["O", 0.1606, 0.8703, 0.8281], ["O", 0.5156, 0.2315, 0.9459], ["O", 0.0033, 0.6871, 0.9568], ["Sc", 0.1953, 0.4336, 0.51], ["O", 0.3302, 0.801, 0.7697], ["O", 0.9551, 0.0412, 0.8065], ["Sc", 0.6386, 0.8974, 0.8607], ["Sc", 0.512, 0.763, 0.7846], ["O", 0.2409, 0.0516, 0.5437], ["Sc", 0.0192, 0.7288, 0.6881], ["O", 0.2963, 0.4502, 0.8619], ["O", 0.7271, 0.6871, 0.477], ["O", 0.4796, 0.9714, 0.4903], ["Sc", 0.893, 0.1317, 0.5985], ["O", 0.9107, 0.3793, 0.7353], ["O", 0.3445, 0.3985, 0.4624], ["Sc", 0.7861, 0.9964, 0.6758], ["Sc", 0.6972, 0.0271, 0.7703], ["O", 0.8175, 0.5564, 0.8873], ["Sc", 0.9371, 0.5903, 0.8358], ["Sc", 0.7651, 0.4046, 0.7827], ["Sc", 0.4432, 0.7029, 0.8907], ["O", 0.1337, 0.3076, 0.7879], ["O", 0.6619, 0.7343, 0.8869], ["O", 0.0579, 0.2496, 0.8682], ["Sc", 0.6295, 0.8412, 0.5937], ["O", 0.0459, 0.7801, 0.5569], ["O", 0.0503, 0.1079, 0.7115], ["Sc", 0.1385, 0.3995, 0.8431], ["O", 0.0554, 0.0153, 0.4919], ["Sc", 0.2153, 0.9082, 0.8896], ["Sc", 0.3808, 0.8625, 0.6328], ["Sc", 0.9781, 0.8901, 0.8443], ["Sc", 0.6504, 0.2284, 0.8507], ["Sc", 0.2556, 0.2421, 0.7438], ["O", 0.8178, 0.2212, 0.8794], ["O", 0.8225, 0.9145, 0.8831], ["O", 0.2602, 0.7347, 0.8973], ["O", 0.7742, 0.7285, 0.5781], ["Sc", 0.346, 0.963, 0.8059], ["O", 0.9566, 0.765, 0.7968], ["O", 0.8832, 0.8717, 0.4592], ["O", 0.048, 0.002, 0.8977], ["O", 0.7935, 0.3259, 0.4788], ["O", 0.88, 0.6508, 0.7155], ["O", 0.8517, 0.1499, 0.6602], ["Sc", 0.3864, 0.3934, 0.9144], ["O", 0.0207, 0.4498, 0.4854], ["O", 0.236, 0.5221, 0.9516], ["Sc", 0.1252, 0.6283, 0.9158], ["O", 0.2665, 0.8006, 0.4862], ["O", 0.9216, 0.4159, 0.6485], ["Sc", 0.4458, 0.4383, 0.8265], ["O", 0.5067, 0.6125, 0.8162], ["O", 0.2696, 0.9861, 0.9471], ["O", 0.757, 0.494, 0.5523], ["O", 0.6517, 0.0642, 0.7119], ["O", 0.1024, 0.8424, 0.7337], ["O", 0.2391, 0.9706, 0.6548], ["O", 0.6218, 0.7193, 0.7353], ["O", 0.1807, 0.5125, 0.6273], ["O", 0.4365, 0.5286, 0.6904], ["Sc", 0.6584, 0.5721, 0.8557], ["O", 0.6685, 0.4306, 0.7287], ["Sc", 0.8345, 0.731, 0.9134], ["Sc", 0.6611, 0.6317, 0.5278], ["O", 0.9131, 0.3979, 0.8234], ["O", 0.3852, 0.3752, 0.772], ["Sc", 0.0726, 0.4488, 0.7518], ["O", 0.7513, 0.0506, 0.9582], ["O", 0.1332, 0.6051, 0.7232], ["O", 0.9747, 0.2377, 0.9453], ["O", 0.1522, 0.3497, 0.7066], ["O", 0.5923, 0.0698, 0.8721], ["O", 0.4733, 0.2824, 0.8651], ["Sc", 0.8649, 0.0706, 0.9119], ["Sc", 0.1136, 0.1686, 0.5303], ["O", 0.6296, 0.141, 0.4604], ["O", 0.3864, 0.389, 0.9849], ["O", 0.2853, 0.2431, 0.9174], ["Sc", 0.1159, 0.6322, 0.5835], ["O", 0.2896, 0.0532, 0.7523], ["O", 0.7787, 0.5911, 0.8016], ["Sc", 0.577, 0.6433, 0.6805], ["Sc", 0.4023, 0.9786, 0.5452], ["Sc", 0.9364, 0.2169, 0.8234], ["O", 0.4965, 0.5703, 0.4946], ["O", 0.1006, 0.5594, 0.8062], ["O", 0.0108, 0.0059, 0.5878]]}, "structure_after_r2scan": {"lattice_angstrom": [[11.229, 0.0, 0.0], [0.0, 11.229, 0.0], [0.0, 0.0, 31.965]], "sites_fractional": [["Ge", 0.9803, 0.9829, 0.4422], ["Ge", 0.2576, 0.2766, 0.4343], ["Ge", 0.023, 0.5142, 0.4347], ["Ge", 0.2215, 0.7423, 0.4354], ["Ge", 0.5265, 0.0247, 0.4432], ["Ge", 0.7244, 0.2465, 0.4381], ["Ge", 0.464, 0.4964, 0.4455], ["Ge", 0.7726, 0.771, 0.4364], ["Ge", 0.3761, 0.123, 0.3985], ["Ge", 0.3721, 0.6332, 0.3955], ["Ge", 0.8703, 0.1291, 0.3984], ["Ge", 0.8722, 0.6234, 0.3944], ["Si", 0.1281, 0.3821, 0.3887], ["Si", 0.1162, 0.8831, 0.3941], ["Si", 0.6111, 0.3844, 0.3982], ["Si", 0.6306, 0.8856, 0.3967], ["Si", 0.2491, 0.0009, 0.3529], ["Si", 0.2538, 0.5058, 0.3497], ["Si", 0.7524, 0.0028, 0.3521], ["Si", 0.7438, 0.4975, 0.3531], ["Ge", 0.9992, 0.2489, 0.3517], ["Ge", 0.0003, 0.7498, 0.3508], ["Ge", 0.498, 0.2529, 0.3526], ["Ge", 0.5059, 0.7567, 0.353], ["Ge", 0.1264, 0.1236, 0.3074], ["Ge", 0.3736, 0.3764, 0.3074], ["Ge", 0.1264, 0.6236, 0.3074], ["Ge", 0.3736, 0.8764, 0.3074], ["Ge", 0.6264, 0.1236, 0.3074], ["Ge", 0.8736, 0.3764, 0.3074], ["Ge", 0.6264, 0.6236, 0.3074], ["Ge", 0.8736, 0.8764, 0.3074], ["Ge", 0.0014, 0.9986, 0.2625], ["Ge", 0.2486, 0.2514, 0.2625], ["Ge", 0.0014, 0.4986, 0.2625], ["Ge", 0.2486, 0.7514, 0.2625], ["Ge", 0.5014, 0.9986, 0.2625], ["Ge", 0.7486, 0.2514, 0.2625], ["Ge", 0.5014, 0.4986, 0.2625], ["Ge", 0.7486, 0.7514, 0.2625], ["Ge", 0.3736, 0.1236, 0.2186], ["Ge", 0.3736, 0.6236, 0.2186], ["Ge", 0.8736, 0.1236, 0.2186], ["Ge", 0.8736, 0.6236, 0.2186], ["Si", 0.1264, 0.3764, 0.2186], ["Si", 0.1264, 0.8764, 0.2186], ["Si", 0.6264, 0.3764, 0.2186], ["Si", 0.6264, 0.8764, 0.2186], ["Si", 0.2486, 0.9986, 0.1756], ["Si", 0.2486, 0.4986, 0.1756], ["Si", 0.7486, 0.9986, 0.1756], ["Si", 0.7486, 0.4986, 0.1756], ["Ge", 0.0014, 0.2514, 0.1756], ["Ge", 0.0014, 0.7514, 0.1756], ["Ge", 0.5014, 0.2514, 0.1756], ["Ge", 0.5014, 0.7514, 0.1756], ["Ge", 0.1264, 0.1236, 0.1317], ["Ge", 0.3736, 0.3764, 0.1317], ["Ge", 0.1264, 0.6236, 0.1317], ["Ge", 0.3736, 0.8764, 0.1317], ["Ge", 0.6264, 0.1236, 0.1317], ["Ge", 0.8736, 0.3764, 0.1317], ["Ge", 0.6264, 0.6236, 0.1317], ["Ge", 0.8736, 0.8764, 0.1317], ["Ge", 0.007, 0.9949, 0.0874], ["Ge", 0.2504, 0.2471, 0.0856], ["Ge", 0.0048, 0.495, 0.0868], ["Ge", 0.2535, 0.7492, 0.0847], ["Ge", 0.5024, 0.9949, 0.0845], ["Ge", 0.7502, 0.2483, 0.0858], ["Ge", 0.5033, 0.4959, 0.0864], ["Ge", 0.748, 0.7495, 0.0874], ["Ge", 0.3714, 0.1159, 0.0396], ["Ge", 0.3802, 0.62, 0.0404], ["Ge", 0.8722, 0.1102, 0.044], ["Ge", 0.8665, 0.6119, 0.046], ["Si", 0.1278, 0.374, 0.041], ["Si", 0.1298, 0.8755, 0.0403], ["Si", 0.6299, 0.375, 0.0414], ["Si", 0.6278, 0.8679, 0.0401], ["Si", 0.2275, 0.0162, 0.9953], ["Si", 0.2724, 0.4772, 0.0], ["Si", 0.7742, 0.9666, 1.0], ["Si", 0.7418, 0.505, 0.9976], ["Ge", 0.0104, 0.2264, 0.0014], ["Ge", 0.9758, 0.7565, 0.006], ["Ge", 0.4877, 0.263, 0.9996], ["Ge", 0.5341, 0.7166, 0.9944], ["O", 0.4536, 0.8415, 0.8495], ["Sc", 0.7931, 0.49, 0.6955], ["O", 0.2617, 0.7335, 0.6687], ["Sc", 0.362, 0.6965, 0.5269], ["O", 0.9286, 0.2465, 0.5547], ["O", 0.2932, 0.829, 0.5661], ["Sc", 0.2435, 0.5624, 0.6796], ["Sc", 0.8208, 0.5664, 0.6047], ["O", 0.3793, 0.2299, 0.7153], ["O", 0.6592, 0.6152, 0.9797], ["O", 0.7353, 0.193, 0.7997], ["O", 0.9433, 0.8988, 0.6676], ["O", 0.4785, 0.9663, 0.596], ["O", 0.171, 0.251, 0.4792], ["O", 0.1261, 0.1188, 0.9858], ["O", 0.2965, 0.0375, 0.8652], ["Sc", 0.4709, 0.3846, 0.725], ["O", 0.9611, 0.6819, 0.6301], ["Sc", 0.14, 0.8924, 0.531], ["Sc", 0.8968, 0.3825, 0.9084], ["O", 0.0371, 0.2093, 0.6314], ["Sc", 0.4218, 0.1319, 0.899], ["Sc", 0.0593, 0.3762, 0.6068], ["O", 0.9775, 0.504, 0.5705], ["Sc", 0.7753, 0.7391, 0.7659], ["O", 0.4186, 0.9209, 0.6919], ["O", 0.6732, 0.8553, 0.8051], ["O", 0.8182, 0.431, 0.9642], ["O", 0.2336, 0.5798, 0.5413], ["O", 0.5246, 0.7487, 0.5483], ["O", 0.1595, 0.3263, 0.5563], ["O", 0.4946, 0.001, 0.7816], ["O", 0.7518, 0.9549, 0.6154], ["O", 0.8104, 0.9299, 0.7392], ["O", 0.4747, 0.7625, 0.9473], ["Sc", 0.9025, 0.8399, 0.6018], ["O", 0.52, 0.7612, 0.6389], ["Sc", 0.0657, 0.0326, 0.6514], ["Sc", 0.9588, 0.2691, 0.6869], ["Sc", 0.1299, 0.1575, 0.9148], ["O", 0.0384, 0.4812, 0.8891], ["Sc", 0.9814, 0.9768, 0.7484], ["O", 0.138, 0.6145, 0.4519], ["Sc", 0.8725, 0.3982, 0.5251], ["O", 0.5001, 0.5205, 0.8984], ["Sc", 0.1336, 0.7262, 0.7847], ["O", 0.6941, 0.5693, 0.6523], ["O", 0.9802, 0.7235, 0.8788], ["Sc", 0.2609, 0.8741, 0.7141], ["Sc", 0.4507, 0.0648, 0.7238], ["O", 0.8605, 0.8558, 0.9822], ["O", 0.635, 0.4012, 0.8332], ["O", 0.1543, 0.8638, 0.83], ["O", 0.5102, 0.2352, 0.9464], ["O", 0.9992, 0.6858, 0.9573], ["Sc", 0.1875, 0.4328, 0.5094], ["O", 0.3183, 0.7914, 0.7717], ["O", 0.9526, 0.0381, 0.8064], ["Sc", 0.6303, 0.8928, 0.8646], ["Sc", 0.5001, 0.7624, 0.789], ["O", 0.2264, 0.0512, 0.5444], ["Sc", 0.9995, 0.7255, 0.6904], ["O", 0.2896, 0.4487, 0.8657], ["O", 0.7229, 0.6887, 0.4785], ["O", 0.4701, 0.9728, 0.4901], ["Sc", 0.8786, 0.1358, 0.6004], ["O", 0.8928, 0.3791, 0.736], ["O", 0.3403, 0.3977, 0.4619], ["Sc", 0.7637, 0.9952, 0.6782], ["Sc", 0.678, 0.025, 0.773], ["O", 0.8168, 0.5513, 0.89], ["Sc", 0.9295, 0.5849, 0.8372], ["Sc", 0.751, 0.4036, 0.785], ["Sc", 0.4334, 0.6956, 0.8908], ["O", 0.1243, 0.3016, 0.7862], ["O", 0.6639, 0.732, 0.8904], ["O", 0.0543, 0.2449, 0.8677], ["Sc", 0.6128, 0.8396, 0.5948], ["O", 0.0324, 0.7837, 0.5594], ["O", 0.0473, 0.1147, 0.714], ["Sc", 0.1368, 0.3949, 0.8429], ["O", 0.0459, 0.0164, 0.4914], ["Sc", 0.2083, 0.9019, 0.8923], ["Sc", 0.3636, 0.8638, 0.6332], ["Sc", 0.9724, 0.8869, 0.845], ["Sc", 0.6441, 0.2261, 0.8547], ["Sc", 0.2053, 0.2129, 0.7378], ["O", 0.8152, 0.2184, 0.8813], ["O", 0.8193, 0.9127, 0.8838], ["O", 0.2532, 0.7285, 0.899], ["O", 0.7592, 0.728, 0.5794], ["Sc", 0.3271, 0.9566, 0.8082], ["O", 0.9458, 0.7609, 0.7981], ["O", 0.8803, 0.869, 0.4586], ["O", 0.0424, 0.996, 0.8995], ["O", 0.7856, 0.3248, 0.4791], ["O", 0.8604, 0.6496, 0.7175], ["O", 0.8375, 0.1455, 0.6632], ["Sc", 0.3826, 0.3874, 0.9176], ["O", 0.0123, 0.4515, 0.4859], ["O", 0.2299, 0.5183, 0.9541], ["Sc", 0.1205, 0.6201, 0.9165], ["O", 0.2552, 0.7995, 0.4864], ["O", 0.8971, 0.4144, 0.6489], ["Sc", 0.4438, 0.441, 0.8313], ["O", 0.5014, 0.6206, 0.8263], ["O", 0.2685, 0.9798, 0.9487], ["O", 0.7415, 0.4937, 0.5533], ["O", 0.6312, 0.0673, 0.7149], ["O", 0.088, 0.8385, 0.735], ["O", 0.2169, 0.9618, 0.656], ["O", 0.6043, 0.714, 0.7386], ["O", 0.1613, 0.5124, 0.6277], ["O", 0.4194, 0.5231, 0.6895], ["Sc", 0.6542, 0.5679, 0.8622], ["O", 0.651, 0.427, 0.7313], ["Sc", 0.8353, 0.7294, 0.9152], ["Sc", 0.6491, 0.6327, 0.5281], ["O", 0.9064, 0.3939, 0.8222], ["O", 0.3891, 0.4122, 0.7758], ["Sc", 0.0568, 0.4454, 0.7525], ["O", 0.7464, 0.0446, 0.9591], ["O", 0.1158, 0.6027, 0.7239], ["O", 0.974, 0.2351, 0.9462], ["O", 0.1253, 0.3496, 0.7045], ["O", 0.5858, 0.066, 0.8748], ["O", 0.4651, 0.2773, 0.8666], ["Sc", 0.8621, 0.0659, 0.9136], ["Sc", 0.1016, 0.1694, 0.5297], ["O", 0.6261, 0.1383, 0.4604], ["O", 0.3821, 0.3864, 0.9876], ["O", 0.2802, 0.2377, 0.9199], ["Sc", 0.0985, 0.631, 0.5838], ["O", 0.268, 0.036, 0.7534], ["O", 0.7682, 0.5879, 0.8045], ["Sc", 0.5549, 0.6435, 0.6824], ["Sc", 0.389, 0.9779, 0.5446], ["Sc", 0.927, 0.2134, 0.8247], ["O", 0.4867, 0.5712, 0.4938], ["O", 0.0929, 0.5543, 0.8071], ["O", 0.9899, 0.006, 0.5908]]}, "definitions": "The barrier for holes is the channel's valence edge less the insulator's, and that for electrons is the insulator's conduction edge less the channel's. By our own rule, the glass's valence edge passes over one filled level for every 20 anions, which in oxides usually puts it 0.2 to 0.7 eV under the highest, and with nitrogen can put it further. Its conduction edge passes over up to as many empty levels that are spread over fewer than ten atoms.", "run_times": ["r²SCAN and HSE06 on the channel's crystal in our DFT code (8 atoms): 227 s on 16 vCPUs (AMD EPYC).", "melt, quench and vibrations of the glass with PET-MAD, 6 runs (105 atoms): 959 to 2,937 s each on 4 vCPUs (AMD EPYC, Intel Xeon).", "r²SCAN relaxation of the glass in our DFT code, 6 runs (105 atoms): 75 to 466 s each on 16 vCPUs (AMD EPYC, Intel Xeon).", "levels of the glass in our DFT code, once with HSE06 and twice with dielectric-dependent PBE0, 6 runs (105 atoms): 253 to 497 s each on 16 vCPUs (AMD EPYC).", "melt and quench of the insulator on the channel with PET-MAD, 10 runs (229 atoms): 1,100 to 5,242 s each on 16 vCPUs (AMD EPYC).", "r²SCAN relaxation of the stack in our DFT code, 10 runs (229 atoms): 213 to 710 s each on 16 vCPUs (AMD EPYC, Intel Xeon)."]}